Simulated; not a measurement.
{"formula": "HgVTeO6", "space_group": "C2/c", "property": "magnetic ordering temperature, exchange couplings and magnons", "method": {"name": "r²SCAN fit to collinear orders' energies, with a classical Monte Carlo", "program": "The DFT code and UppASD 6.0.2", "known_error": "On insulators in our tests, it came within a quarter of the measured ordering temperature for 8 of 17, and was mostly too high."}, "notes": ["The couplings are from the energies of collinear orders, with the relaxed crystal held. 19 runs were made, in cells of up to 72 atoms. The k-meshes have 24 to 54 points.", "The magnons are from linear spin-wave theory without anisotropy.", "The Curie–Weiss temperature is much rougher than an ordering temperature, and can have the wrong sign where couplings compete.", "A coupling's neighbours are the number of such pairs that an atom of its first site has, on average.", "With the same couplings, quantum spins S would have mean-field and Curie–Weiss temperatures (S + 1)/S times as large as these classical ones.", "The values leave out spin–orbit coupling.", "The remaining notes are on the crystal's structure and ground state.", "r²SCAN can choose the wrong magnetic order, or give one to a crystal that really has none."], "caution": "The crystal's structure or ground state is in some doubt; see the notes after the results.", "values": {"neel_temperature_K": 15, "mean_field_temperature_K": 25, "curie_weiss_temperature_K": -22, "model_keeps_the_order": true, "magnon_bandwidth_meV": 14, "fastest_magnon_speed_km_per_s": 8.5, "slowest_magnon_speed_km_per_s": 2.0, "mean_spins_with_what_they_induce_μB": {"V": 1.0}, "chief_couplings": [{"pair": "V–V", "distance_Å": 5.09, "neighbours": 2, "spins": "parallel", "J_meV": 0.1}, {"pair": "V–V", "distance_Å": 5.26, "neighbours": 4, "spins": "opposed", "J_meV": -1.49}, {"pair": "V–V", "distance_Å": 5.54, "neighbours": 2, "spins": "opposed", "J_meV": -0.03}, {"pair": "V–V", "distance_Å": 6.29, "neighbours": 2, "spins": "parallel", "J_meV": 0.06}, {"pair": "V–V", "distance_Å": 7.59, "neighbours": 2, "spins": "parallel", "J_meV": 0.04}]}, "structure": {"cell": {"a": 5.091, "b": 9.212, "c": 10.275, "beta": 96.82}, "sites": [["Hg", "4a", 0, 0, 0], ["V", "4e", 0, 0.3034, 0.25], ["Te", "4e", 0, 0.6184, 0.25], ["O", "8f", 0.0996, 0.4554, 0.1463], ["O", "8f", 0.1688, 0.144, 0.138], ["O", "8f", 0.1792, 0.2403, 0.6531]], "relaxed_in": "r²SCAN", "starting_structure": "a calculated one from the Alexandria database"}, "ground_state": {"method": "r²SCAN", "program": "dft", "energy_above_hull_meV_per_atom": 28, "magnetic_order": "antiferromagnetic"}, "notes_on_the_results": {"notes": ["They are fitted to E = −Σ J e·e over pairs of unit vectors, so a positive J favours parallel spins. There are 7 couplings, out to 7.7 Å, which take in those of longer bonds. Of the couplings, 2 are too small to tell from none, and taken as none. The fit misses the energies by 0.04 meV per spin, where those energies span 6.2 meV per spin.", "All of one atom's couplings add up to: V +6.42 meV. In such a sum each counts as positive where it favours this order. In the model, parallel spins lie 6.0 meV per spin above this order, with the structure held.", "In the model this order is stable against every small turn, so no spiral, canting or other order lies lower.", "The remaining notes are on the crystal's structure and ground state.", "The crystal's relaxation began in space group P-31c with 18 atoms in the primitive cell, and didn't keep that symmetry.", "Without a U, the gap in r²SCAN of a compound with moments on an open d shell can be several times too narrow."]}, "run_times": {"this_property": ["r²SCAN single point, 19 runs (spin-polarised): from 15 s (36 atoms, 54 k-points) to 2.0 min (72 atoms, 3×3×3 k-mesh) on 16 vCPUs, summing to 14 min.", "UppASD, classical Heisenberg Monte Carlo temperature scan with the model's ground state and spin waves (4 spins and 24 couplings per cell, supercells of some thousands of spins): 22 s on 16 vCPUs (Intel Xeon).", "Together these used 3.9 vCPU-hours."]}}